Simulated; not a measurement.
{"formula": "Sr3Ni4As4", "space_group": "Immm", "property": "electric field gradients and quadrupole couplings", "method": {"name": "r²SCAN", "program": "our DFT code", "known_error": "In our tests on 74 crystals, 83 quadrupole couplings of various elements lay typically 10% from the measured ones, and within 25% four times in five, though small ones can be far off."}, "notes": ["The gradients are for atoms at rest. Vzz is the tensor's principal value of largest size. A coupling is the size of eQVzz/h, for the isotope's tabulated quadrupole moment Q (Stone, IAEA, INDC(NDS)-0833, 2021). A site's number counts its element's sites in the structure's order."], "caution": "Some of these results are doubtful; see the notes after them.", "structure": {"cell": {"a": 4.128, "b": 4.304, "c": 24.008}, "sites": [["Sr", "2a", 0, 0, 0], ["Sr", "4j", 0.5, 0, 0.1506], ["Ni", "4i", 0, 0, 0.2491], ["Ni", "4j", 0.5, 0, 0.3997], ["As", "4i", 0, 0, 0.4428], ["As", "4j", 0.5, 0, 0.3008]], "relaxed_in": "r²SCAN", "starting_structure": "a calculated one from the Alexandria database"}, "values": {"sites": {"Sr1": {"Vzz_1e21_V_per_m2": 1.9, "asymmetry": 0.44, "isotope": "87Sr", "quadrupole_coupling_size_MHz": 14.0, "highest_NQR_line_MHz": 2.3}, "Sr2": {"Vzz_1e21_V_per_m2": 2.02, "asymmetry": 0.88, "isotope": "87Sr", "quadrupole_coupling_size_MHz": 14.9, "highest_NQR_line_MHz": 2.31}, "Ni1": {"Vzz_1e21_V_per_m2": -0.69, "asymmetry": 0.98, "isotope": "61Ni", "quadrupole_coupling_size_MHz": 2.69, "highest_NQR_line_MHz": 1.55}, "Ni2": {"Vzz_1e21_V_per_m2": -2.45, "asymmetry": 0.62, "isotope": "61Ni", "quadrupole_coupling_size_MHz": 9.62, "highest_NQR_line_MHz": 5.11}, "As1": {"Vzz_1e21_V_per_m2": 21.6, "asymmetry": 0.05, "Vzz_axis": "along c", "isotope": "75As", "quadrupole_coupling_size_MHz": 163, "highest_NQR_line_MHz": 81.4}, "As2": {"Vzz_1e21_V_per_m2": -0.66, "asymmetry": 0.13, "Vzz_axis": "along a", "isotope": "75As", "quadrupole_coupling_size_MHz": 4.98, "highest_NQR_line_MHz": 2.5}}}, "ground_state": {"method": "r²SCAN", "program": "our DFT code", "energy_above_hull_meV_per_atom": 42, "magnetic_order": "none"}, "notes_on_the_results": {"notes": ["At As2, a coarser mesh of k-points changes the gradient by 18%.", "By Löwdin's projections, As1's p orbital along the axis of Vzz holds 1.05 electrons, and the two across it 1.38 each on average; As2's p orbital along the axis of Vzz holds 1.29 electrons, and the two across it 1.30 each on average. These counts move charge from anions to cations, so they compare only between sites with like neighbours, and to about 0.03 electron. In our tests such counts followed large changes of a gradient, but not always those of about 10%.", "The gradient at Ni1 and Ni2 is less sure than the known error says. In our repeats of gradients over 0.3 × 10²¹ V/m² that passed our other checks, our DFT code's and VASP's sizes differed by over a quarter at 17 of 48 sites of Ni and 12 of 44 of Ir, against 4% of all others.", "At Sr1, Sr2, Ni1 and Ni2, a coarser mesh of k-points may change the gradient by up to a quarter, or by 0.04 × 10²¹ V/m² where it is small.", "Where the asymmetry is near 1, Vzz's sign and axis say little."]}, "run_times": {"this_property": ["Our DFT code, r²SCAN single point with electric field gradients (11 atoms, 880 k-points): 22 s on 16 vCPUs (AMD EPYC).", "Our DFT code, r²SCAN single point with electric field gradients (11 atoms, 392 k-points): 46 s on 4 vCPUs (AMD EPYC).", "Our DFT code, r²SCAN single point (11 atoms, 392 k-points): 72 s on 4 vCPUs (AMD EPYC).", "Together these used 14 vCPU-minutes."]}}